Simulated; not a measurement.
{"series": "elimination from an adsorbed fragment, as the crystal changes (reaction: SnH₃* → SnH* + H₂(g); face: (110); cover of the other sites: H; site: two bonded surface atoms)", "what_changes": "the crystal", "about": "These values are gathered from the members' own records, and the series may have further members that aren't given here. A pair of members is compared in the methods that have both. The methods disagree on it if two put it in opposite orders, each by more than any stated margin, and it's otherwise too close to tell if one is within that margin. Signs are counted likewise. A percentage is null where the mean size is within the margin. Agreement between methods doesn't show that they're right.", "quantities": [{"quantity": "the barrier from the lowest earlier minimum on the surface to the saddle, in eV", "methods_and_checks": ["Plane-wave PAW DFT on slabs in the DFT code, with no zero-point terms. A learned potential proposed the structures, r²SCAN+rVV10 converged them, and any other method is a single point on those. This sort of step hasn't been checked against measurements. Where 17 of our saddles' energies from the gas were set against experiments, mostly for small molecules on silicon and metals, r²SCAN+rVV10 was off by 0.38 eV on average (70% of their mean size), and too low in 16. On the same structures the error was 0.30 eV (55%) in rev-vdW-DF2, 0.28 eV (51%) in RPBE. RPBE has no dispersion term, so can put a state that dispersion binds, as it does a large adsorbed molecule, far too high. The methods' agreement is therefore also counted without it. A value “on a cluster” is a hybrid's on the slab, corrected to the named method on a cluster that is cut from it, and so isn't independent of that hybrid's."], "members": [{"member": "Ge, at two bonded surface atoms (Ge–SnH₃ and Ge–H)", "note": "Its own record lists a doubt.", "r²SCAN+rVV10": 1.46, "CCSD(T) on a cluster": 1.61, "HSE06-D3(BJ)": 1.51, "rev-vdW-DF2": 1.28, "RPBE": 1.36, "ωB97M-V": 1.68}, {"member": "Si, at two bonded surface atoms (Si–SnH₃ and Si–H)", "note": "Its own record lists a doubt.", "r²SCAN+rVV10": 1.36, "CCSD(T) on a cluster": 1.52, "HSE06-D3(BJ)": 1.41, "rev-vdW-DF2": 1.17, "RPBE": 1.22, "ωB97M-V": 1.59}], "agreement": {"margin": 0.03, "all methods but CCSD(T) on a cluster and RPBE": {"on_each_member's_sign": {"agree": 2, "disagree": 0}, "on_each_pair's_order": {"agree": 1, "disagree": 0}}, "all methods": {"on_each_member's_sign": {"agree": 2, "disagree": 0}, "on_each_pair's_order": {"agree": 1, "disagree": 0}}, "HSE06-D3(BJ) against r²SCAN+rVV10": {"on_each_member's_sign": {"agree": 2, "disagree": 0}, "on_each_pair's_order": {"agree": 1, "disagree": 0}, "mean_difference": 0.05, "mean_absolute_difference_as_percent_of_the_mean_size": 3.5, "mean_absolute_difference_in_changes_between_members_as_percent_of_their_mean_size": 0.0}, "rev-vdW-DF2 against r²SCAN+rVV10": {"on_each_member's_sign": {"agree": 2, "disagree": 0}, "on_each_pair's_order": {"agree": 1, "disagree": 0}, "mean_difference": -0.185, "mean_absolute_difference_as_percent_of_the_mean_size": 13.1, "mean_absolute_difference_in_changes_between_members_as_percent_of_their_mean_size": 10.0}, "ωB97M-V against r²SCAN+rVV10": {"on_each_member's_sign": {"agree": 2, "disagree": 0}, "on_each_pair's_order": {"agree": 1, "disagree": 0}, "mean_difference": 0.225, "mean_absolute_difference_as_percent_of_the_mean_size": 16.0, "mean_absolute_difference_in_changes_between_members_as_percent_of_their_mean_size": 10.0}, "CCSD(T) on a cluster against r²SCAN+rVV10": {"on_each_member's_sign": {"agree": 2, "disagree": 0}, "on_each_pair's_order": {"agree": 1, "disagree": 0}, "mean_difference": 0.155, "mean_absolute_difference_as_percent_of_the_mean_size": 11.0, "mean_absolute_difference_in_changes_between_members_as_percent_of_their_mean_size": 10.0}, "RPBE against r²SCAN+rVV10": {"on_each_member's_sign": {"agree": 2, "disagree": 0}, "on_each_pair's_order": {"agree": 1, "disagree": 0}, "mean_difference": -0.12, "mean_absolute_difference_as_percent_of_the_mean_size": 8.5, "mean_absolute_difference_in_changes_between_members_as_percent_of_their_mean_size": 40.0}}}, {"quantity": "the largest rise on the whole way from the reactants to the products, any desorption included, in eV", "methods_and_checks": ["Plane-wave PAW DFT on slabs in the DFT code, with no zero-point terms. A learned potential proposed the structures, r²SCAN+rVV10 converged them, and any other method is a single point on those. This sort of step hasn't been checked against measurements. Where 17 of our saddles' energies from the gas were set against experiments, mostly for small molecules on silicon and metals, r²SCAN+rVV10 was off by 0.38 eV on average (70% of their mean size), and too low in 16. On the same structures the error was 0.30 eV (55%) in rev-vdW-DF2, 0.28 eV (51%) in RPBE. RPBE has no dispersion term, so can put a state that dispersion binds, as it does a large adsorbed molecule, far too high. The methods' agreement is therefore also counted without it. A value “on a cluster” is a hybrid's on the slab, corrected to the named method on a cluster that is cut from it, and so isn't independent of that hybrid's."], "members": [{"member": "Ge, at two bonded surface atoms (Ge–SnH₃ and Ge–H)", "note": "Its own record lists a doubt.", "r²SCAN+rVV10": 1.46, "CCSD(T) on a cluster": 1.61, "HSE06-D3(BJ)": 1.51, "rev-vdW-DF2": 1.28, "RPBE": 1.36, "ωB97M-V": 1.68}, {"member": "Si, at two bonded surface atoms (Si–SnH₃ and Si–H)", "note": "Its own record lists a doubt.", "r²SCAN+rVV10": 1.36, "CCSD(T) on a cluster": 1.52, "HSE06-D3(BJ)": 1.41, "rev-vdW-DF2": 1.17, "RPBE": 1.22, "ωB97M-V": 1.59}], "agreement": {"margin": 0.03, "all methods but CCSD(T) on a cluster and RPBE": {"on_each_member's_sign": {"agree": 2, "disagree": 0}, "on_each_pair's_order": {"agree": 1, "disagree": 0}}, "all methods": {"on_each_member's_sign": {"agree": 2, "disagree": 0}, "on_each_pair's_order": {"agree": 1, "disagree": 0}}, "HSE06-D3(BJ) against r²SCAN+rVV10": {"on_each_member's_sign": {"agree": 2, "disagree": 0}, "on_each_pair's_order": {"agree": 1, "disagree": 0}, "mean_difference": 0.05, "mean_absolute_difference_as_percent_of_the_mean_size": 3.5, "mean_absolute_difference_in_changes_between_members_as_percent_of_their_mean_size": 0.0}, "rev-vdW-DF2 against r²SCAN+rVV10": {"on_each_member's_sign": {"agree": 2, "disagree": 0}, "on_each_pair's_order": {"agree": 1, "disagree": 0}, "mean_difference": -0.185, "mean_absolute_difference_as_percent_of_the_mean_size": 13.1, "mean_absolute_difference_in_changes_between_members_as_percent_of_their_mean_size": 10.0}, "ωB97M-V against r²SCAN+rVV10": {"on_each_member's_sign": {"agree": 2, "disagree": 0}, "on_each_pair's_order": {"agree": 1, "disagree": 0}, "mean_difference": 0.225, "mean_absolute_difference_as_percent_of_the_mean_size": 16.0, "mean_absolute_difference_in_changes_between_members_as_percent_of_their_mean_size": 10.0}, "CCSD(T) on a cluster against r²SCAN+rVV10": {"on_each_member's_sign": {"agree": 2, "disagree": 0}, "on_each_pair's_order": {"agree": 1, "disagree": 0}, "mean_difference": 0.155, "mean_absolute_difference_as_percent_of_the_mean_size": 11.0, "mean_absolute_difference_in_changes_between_members_as_percent_of_their_mean_size": 10.0}, "RPBE against r²SCAN+rVV10": {"on_each_member's_sign": {"agree": 2, "disagree": 0}, "on_each_pair's_order": {"agree": 1, "disagree": 0}, "mean_difference": -0.12, "mean_absolute_difference_as_percent_of_the_mean_size": 8.5, "mean_absolute_difference_in_changes_between_members_as_percent_of_their_mean_size": 40.0}}}, {"quantity": "the reaction energy, in eV", "methods_and_checks": ["Plane-wave PAW DFT on slabs in the DFT code, with no zero-point terms. A learned potential proposed the structures, r²SCAN+rVV10 converged them, and any other method is a single point on those. This sort of step hasn't been checked against measurements. Where 17 of our saddles' energies from the gas were set against experiments, mostly for small molecules on silicon and metals, r²SCAN+rVV10 was off by 0.38 eV on average (70% of their mean size), and too low in 16. On the same structures the error was 0.30 eV (55%) in rev-vdW-DF2, 0.28 eV (51%) in RPBE. RPBE has no dispersion term, so can put a state that dispersion binds, as it does a large adsorbed molecule, far too high. The methods' agreement is therefore also counted without it. A value “on a cluster” is a hybrid's on the slab, corrected to the named method on a cluster that is cut from it, and so isn't independent of that hybrid's."], "members": [{"member": "Ge, at two bonded surface atoms (Ge–SnH₃ and Ge–H)", "note": "Its own record lists a doubt.", "r²SCAN+rVV10": 0.48, "CCSD(T) on a cluster": 0.58, "HSE06-D3(BJ)": 0.5, "rev-vdW-DF2": 0.18, "RPBE": 0.13, "ωB97M-V": 0.71}, {"member": "Si, at two bonded surface atoms (Si–SnH₃ and Si–H)", "note": "Its own record lists a doubt.", "r²SCAN+rVV10": 0.58, "CCSD(T) on a cluster": 0.58, "HSE06-D3(BJ)": 0.55, "rev-vdW-DF2": 0.34, "RPBE": 0.28, "ωB97M-V": 0.69}], "agreement": {"margin": 0.03, "all methods but CCSD(T) on a cluster and RPBE": {"on_each_member's_sign": {"agree": 2, "disagree": 0}, "on_each_pair's_order": {"agree": 0, "disagree": 0, "too_close_to_tell": 1}}, "all methods": {"on_each_member's_sign": {"agree": 2, "disagree": 0}, "on_each_pair's_order": {"agree": 0, "disagree": 0, "too_close_to_tell": 1}}, "HSE06-D3(BJ) against r²SCAN+rVV10": {"on_each_member's_sign": {"agree": 2, "disagree": 0}, "on_each_pair's_order": {"agree": 1, "disagree": 0}, "mean_difference": -0.005, "mean_absolute_difference_as_percent_of_the_mean_size": 4.7, "mean_absolute_difference_in_changes_between_members_as_percent_of_their_mean_size": 50.0}, "rev-vdW-DF2 against r²SCAN+rVV10": {"on_each_member's_sign": {"agree": 2, "disagree": 0}, "on_each_pair's_order": {"agree": 1, "disagree": 0}, "mean_difference": -0.27, "mean_absolute_difference_as_percent_of_the_mean_size": 50.9, "mean_absolute_difference_in_changes_between_members_as_percent_of_their_mean_size": 60.0}, "ωB97M-V against r²SCAN+rVV10": {"on_each_member's_sign": {"agree": 2, "disagree": 0}, "on_each_pair's_order": {"agree": 0, "disagree": 0, "too_close_to_tell": 1}, "mean_difference": 0.17, "mean_absolute_difference_as_percent_of_the_mean_size": 32.1, "mean_absolute_difference_in_changes_between_members_as_percent_of_their_mean_size": 120.0}, "CCSD(T) on a cluster against r²SCAN+rVV10": {"on_each_member's_sign": {"agree": 2, "disagree": 0}, "on_each_pair's_order": {"agree": 0, "disagree": 0, "too_close_to_tell": 1}, "mean_difference": 0.05, "mean_absolute_difference_as_percent_of_the_mean_size": 9.4, "mean_absolute_difference_in_changes_between_members_as_percent_of_their_mean_size": 100.0}, "RPBE against r²SCAN+rVV10": {"on_each_member's_sign": {"agree": 2, "disagree": 0}, "on_each_pair's_order": {"agree": 1, "disagree": 0}, "mean_difference": -0.325, "mean_absolute_difference_as_percent_of_the_mean_size": 61.3, "mean_absolute_difference_in_changes_between_members_as_percent_of_their_mean_size": 50.0}}}]}